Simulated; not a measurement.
{"formula": "Ca4Bi2S", "space_group": "I4_1/acd", "property": "relaxed structure and formation energy", "method": {"name": "r²SCAN+rVV10", "program": "dft"}, "notes": ["The values with spin–orbit coupling rest on a further run, with no atom moved. All the others leave it out. In our tests on four compounds of Pb, formation energies lay 0.12 eV per atom below measured enthalpies on average without the coupling, and 0.03 below with it.", "The hull is built from a list of measured and predicted phases of these elements, in the same method. Most of those were relaxed by a learned potential and then loosely by DFT, which in a few left the potential's cell as it was.", "Without spin–orbit coupling, which lowers free atoms of Tl, Pb, Bi and Po, the cohesive energy is too high.", "A label such as Ca1 counts that element's sites, in the structure's order.", "The formation energy is relative to fcc Ca, rhombohedral Bi and orthorhombic S₈.", "Our list of phases has no other structure of this formula, so none was compared.", "Without spin–orbit coupling, the gap in r²SCAN+rVV10 of a compound of Pb, Bi or Po can be far wider than the real one, as it is in PbTe and Bi₂Te₃.", "With spin–orbit coupling a gap in r²SCAN+rVV10 is usually too narrow, so it needn't be nearer the real one than the gap without."], "caution": "Some of these results are doubtful; see the notes after them.", "structure": {"origin_choice": 2, "cell": {"a": 7.277, "c": 33.35}, "sites": [["Ca", "16d", 0, 0.25, 0.2884], ["Ca", "16f", 0.2235, 0.4735, 0.125], ["Bi", "16d", 0, 0.25, 0.056], ["S", "8a", 0, 0.25, 0.375]], "relaxed_in": "r²SCAN+rVV10", "before_relaxation": {"source": "a calculated one from the Alexandria database", "space_group": "I4_1/acd", "origin_choice": 2, "cell": {"a": 7.353, "c": 33.574}, "sites": [["Ca", "16d", 0, 0.25, 0.2885], ["Ca", "16f", 0.2297, 0.4797, 0.125], ["Bi", "16d", 0, 0.25, 0.0562], ["S", "8a", 0, 0.25, 0.375]]}}, "values": {"formation_energy_eV_per_atom": -1.401, "energy_above_hull_meV_per_atom": 64, "cohesive_energy_eV_per_atom": 3.83, "band_gap_eV": 1.2, "gap_is_direct": true, "least_direct_gap_eV": 1.2, "density_g_per_cm3": 4.59, "volume_Å3_per_atom": 31.54, "magnetic_order": "none", "formation_energy_with_spin_orbit_eV_per_atom": -1.379, "band_gap_with_spin_orbit_eV": 0.73, "least_direct_gap_with_spin_orbit_eV": 0.73, "dimensions_of_bonding": 3, "is_polar": false, "nearest_neighbours_Å": {"Ca–S": 2.59, "Ca–Bi": 3.15}, "neighbours": {"Ca1": "1 S at 2.89 Å and 5 Bi (1 at 3.15 and 4 at 3.69 Å)", "Ca2": "2 S at 2.59 Å (168° apart), 4 Bi (2 at 3.25 and 2 at 3.66 Å) and 4 Ca at 3.66 Å", "Bi": "9 Ca (3 at 3.15 to 3.25 and 6 at 3.66 to 3.69 Å)", "S": "6 Ca (4 at 2.59 and 2 at 2.89 Å) [SCa₆ octahedron, uneven bonds]"}, "lowest_mixture_of_other_formulas": [{"formula": "Ca3Bi2", "space_group": "Pnma", "share_of_atoms": 0.714, "formation_energy_eV_per_atom": -1.056, "structure_is_from": "our own calculations"}, {"formula": "CaS", "space_group": "Fm-3m", "share_of_atoms": 0.286, "formation_energy_eV_per_atom": -2.485, "structure_is_from": "the Materials Project"}], "energy_above_that_mixture_meV_per_atom": 64}, "notes_on_the_results": {"notes": ["DFT reaches this structure both by itself and after a learned potential has taken the relaxation's first steps. No distortion of lower symmetry was looked for, except any that an order of spins or orbitals brings, so the crystal may be unstable against one.", "No moments survive from a start with parallel spins.", "The band gap is direct, at Γ.", "Its band edges weren't searched for again with spin–orbit coupling, so its gap with that may be too wide."], "on_the_method": {"known_error": "On compounds with a large volume per atom in our tests, it missed measured formation enthalpies by 0.06 eV per atom and volumes by 1.7% on average. Its competing phases and elements may have used any of our builds. Put on one zero, their energies agreed within 0.13 meV per atom in nine of ten, but about one magnetic run in fifty ended in another state."}}, "run_times": {"relaxation_and_ground_state": ["The learned potential PET-MAD, first guess at the structure, which DFT may not use (28 atoms): 20 s on 4 vCPUs (AMD EPYC).", "r²SCAN+rVV10 single point, 3 runs (28 atoms, 9 k-points): from 18 s to 47 s (spin-polarised) on 4 vCPUs (Intel Xeon), summing to 98 s.", "r²SCAN+rVV10 single point (28 atoms, 75 k-points): 20 s on 16 vCPUs (Intel Xeon).", "r²SCAN+rVV10 relaxation, 2 runs (28 atoms, 9 k-points): 10 s (4 steps) and 21 s (7 steps) on 16 vCPUs (Intel Xeon).", "r²SCAN+rVV10 single point with band energies, 2 runs (28 atoms, 25 k-points): 13 s (bands at 20 k-points) and 13 s (bands at 3 k-points) on 16 vCPUs.", "r²SCAN+rVV10+SOC single point with band energies (28 atoms, 9 k-points, bands at 7 k-points): 54 s on 16 vCPUs (Intel Xeon).", "Together these used 43 vCPU-minutes."]}}